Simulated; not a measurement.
{"formula": "RbH2PO4·H2O", "space_group": "P2_1/c", "property": "electric field gradients and quadrupole couplings", "method": {"name": "r²SCAN", "program": "dft", "known_error": "In our tests on 74 crystals, 83 quadrupole couplings of various elements lay typically 10% from the measured ones, and within 25% four times in five, though small ones can be far off."}, "notes": ["The gradients are for atoms at rest. Vzz is the tensor's principal value of largest size. A coupling is the size of eQVzz/h, for the isotope's tabulated quadrupole moment Q (Stone, IAEA, INDC(NDS)-0833, 2021). A site's number counts its element's sites in the structure's order.", "Our tests had no ²H. Where water or a CH₃, NH₃ or NH₄ group turns, a measured coupling is an average, and can be far smaller.", "The remaining notes are on the crystal's structure and ground state.", "The gap in r²SCAN is typically 20 to 30% too narrow, by our tests."], "caution": "Some of these results are doubtful; see the notes after them.", "values": {"sites": {"Rb": {"Vzz_1e21_V_per_m2": 3.41, "asymmetry": 0.96, "Vzz_axis": "at 81° to its shortest bond (to O)", "isotope": "87Rb", "quadrupole_coupling_size_MHz": 11.0, "highest_NQR_line_MHz": 6.3}, "H1": {"Vzz_1e21_V_per_m2": 3.27, "asymmetry": 0.13, "isotope": "2H", "quadrupole_coupling_size_MHz": 0.226, "highest_NQR_line_MHz": 0.177}, "H2": {"Vzz_1e21_V_per_m2": 4.04, "asymmetry": 0.1, "isotope": "2H", "quadrupole_coupling_size_MHz": 0.279, "highest_NQR_line_MHz": 0.216}, "H3": {"Vzz_1e21_V_per_m2": 2.72, "asymmetry": 0.12, "isotope": "2H", "quadrupole_coupling_size_MHz": 0.188, "highest_NQR_line_MHz": 0.147}, "H4": {"Vzz_1e21_V_per_m2": 2.66, "asymmetry": 0.11, "isotope": "2H", "quadrupole_coupling_size_MHz": 0.184, "highest_NQR_line_MHz": 0.143}, "P": {"Vzz_1e21_V_per_m2": -4.05, "asymmetry": 0.68}, "O1": {"Vzz_1e21_V_per_m2": -13.6, "asymmetry": 0.88, "isotope": "17O", "quadrupole_coupling_size_MHz": 8.43, "highest_NQR_line_MHz": 2.27}, "O2": {"Vzz_1e21_V_per_m2": 7.66, "asymmetry": 0.12, "isotope": "17O", "quadrupole_coupling_size_MHz": 4.74, "highest_NQR_line_MHz": 1.42}, "O3": {"Vzz_1e21_V_per_m2": 11.3, "asymmetry": 0.9, "isotope": "17O", "quadrupole_coupling_size_MHz": 6.99, "highest_NQR_line_MHz": 1.88}, "O4": {"Vzz_1e21_V_per_m2": 8.18, "asymmetry": 0.36, "isotope": "17O", "quadrupole_coupling_size_MHz": 5.07, "highest_NQR_line_MHz": 1.48}, "O5": {"Vzz_1e21_V_per_m2": 11.6, "asymmetry": 0.79, "isotope": "17O", "quadrupole_coupling_size_MHz": 7.21, "highest_NQR_line_MHz": 1.97}}}, "structure": {"cell": {"a": 7.151, "b": 7.762, "c": 9.453, "beta": 104.15}, "sites": [["Rb", "4e", 0.1779, 0.2232, 0.0396], ["H", "4e", 0.0642, 0.5162, 0.2148], ["H", "4e", 0.1214, 0.5862, 0.7765], ["H", "4e", 0.3606, 0.6798, 0.4452], ["H", "4e", 0.4261, 0.5061, 0.8305], ["P", "4e", 0.3667, 0.7091, 0.1536], ["O", "4e", 0.0062, 0.5329, 0.7175], ["O", "4e", 0.2035, 0.5855, 0.1018], ["O", "4e", 0.3585, 0.6352, 0.5441], ["O", "4e", 0.3786, 0.7083, 0.8018], ["O", "4e", 0.432, 0.1219, 0.3449]], "relaxed_in": "r²SCAN", "starting_structure": "a calculated one from the Materials Project"}, "ground_state": {"method": "r²SCAN", "program": "dft", "energy_above_hull_meV_per_atom": 5, "magnetic_order": "none"}, "notes_on_the_results": {"notes": ["Where the asymmetry is near 1, Vzz's sign and axis say little."]}, "run_times": {"this_property": ["r²SCAN single point with electric field gradients (44 atoms, 72 k-points): 18 s on 16 vCPUs (Intel Xeon)."]}}